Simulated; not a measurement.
{"series": "Single impacts of Ar at 75 eV on amorphous SiO₂, along the normal, aimed at a point 0.1 Å from the middle of the widest gap between the top atoms", "what_changes": "the surface's ending or coverage, and with it the atoms at the aim", "about": "These values are gathered from the members' own records, and the series may have further members that aren't given here. A pair of members is compared in the methods that have both. The methods disagree on it if two put it in opposite orders, each by more than any stated margin, and it's otherwise too close to tell if one is within that margin. Signs are counted likewise. A percentage is null where the mean size is within the margin. Agreement between methods doesn't show that they're right.", "quantities": [{"quantity": "the greatest kinetic energy of any of the slab's atoms, in eV", "methods_and_checks": ["Each value is from one trajectory of a neutral atom into a slab at rest, by Born–Oppenheimer dynamics in VASP in the functional that is named. It hasn't been checked against measurements."], "members": [{"member": "a rearranged form of amorphous SiO₂ with F", "note": "Its own record lists a doubt.", "r²SCAN": 8.91}, {"member": "amorphous SiO₂ with 1.4 free OH per nm²", "note": "Its own record lists a doubt.", "r²SCAN": 21.73}]}, {"quantity": "the potential energy at the step with the greatest force on the projectile, in eV", "methods_and_checks": ["Single points in VASP on structures from one r²SCAN trajectory for each member, counted from the slab at rest and the projectile far away. All the methods share those structures, and what an impact leaves is partly chance, so their agreement doesn't make a jump between members a trend. No such energy has been checked against a measurement."], "members": [{"member": "a rearranged form of amorphous SiO₂ with F", "note": "Its own record lists a doubt.", "r²SCAN": 22.4, "r²SCAN+rVV10": 22.16, "PBEsol": 21.08, "RPBE": 22.68}, {"member": "amorphous SiO₂ with 1.4 free OH per nm²", "note": "Its own record lists a doubt.", "r²SCAN": 18.71, "r²SCAN+rVV10": 18.52, "PBEsol": 17.65, "RPBE": 19.12}], "agreement": {"margin": 0.2, "all methods": {"on_each_member's_sign": {"agree": 2, "disagree": 0}, "on_each_pair's_order": {"agree": 1, "disagree": 0}}, "r²SCAN+rVV10 against r²SCAN": {"on_each_member's_sign": {"agree": 2, "disagree": 0}, "on_each_pair's_order": {"agree": 1, "disagree": 0}, "mean_difference": -0.215, "mean_absolute_difference_as_percent_of_the_mean_size": 1.0, "mean_absolute_difference_in_changes_between_members_as_percent_of_their_mean_size": 1.4}, "PBEsol against r²SCAN": {"on_each_member's_sign": {"agree": 2, "disagree": 0}, "on_each_pair's_order": {"agree": 1, "disagree": 0}, "mean_difference": -1.19, "mean_absolute_difference_as_percent_of_the_mean_size": 5.8, "mean_absolute_difference_in_changes_between_members_as_percent_of_their_mean_size": 7.0}, "RPBE against r²SCAN": {"on_each_member's_sign": {"agree": 2, "disagree": 0}, "on_each_pair's_order": {"agree": 1, "disagree": 0}, "mean_difference": 0.345, "mean_absolute_difference_as_percent_of_the_mean_size": 1.7, "mean_absolute_difference_in_changes_between_members_as_percent_of_their_mean_size": 3.5}}}]}